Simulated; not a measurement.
{"formula": "SrZn3Ti4O12", "space_group": "Im-3", "property": "Bader charges", "method": {"name": "r²SCAN, with Bader's analysis of the density", "program": "our DFT code", "known_error": "In our tests on over 100 crystals, our DFT code's and VASP's mean charges of an element differed by 0.01 e in the median, and by about 0.3 e at most, in perchlorates, where our DFT code's match a calculation with all the electrons."}, "notes": ["A Bader charge is not an oxidation state: in a salt it's usually smaller, and in an alloy it also counts how the atoms share the space.", "Our own script averages the atoms' charges, and gives any maximum of the density on a bond between two like atoms of a non-metal or metalloid to those atoms.", "The remaining notes are on the crystal's structure and ground state.", "The gap in r²SCAN is typically 20 to 30% too narrow, by our tests."], "values": {"mean_charges_e": {"Sr": 1.59, "Zn": 1.38, "Ti": 2.35, "O": -1.26}, "mean_basin_volumes_Å3": {"Sr": 13.9, "Zn": 9.5, "Ti": 6.8, "O": 11.6}}, "structure": {"cell": {"a": 7.469}, "sites": [["Sr", "2a", 0, 0, 0], ["Zn", "6b", 0, 0.5, 0.5], ["Ti", "8c", 0.25, 0.25, 0.25], ["O", "24g", 0, 0.1861, 0.3023]], "relaxed_in": "r²SCAN", "starting_structure": "a calculated one from the Open Quantum Materials Database"}, "ground_state": {"method": "r²SCAN", "program": "our DFT code", "energy_above_hull_meV_per_atom": 50, "magnetic_order": "none"}, "run_times": {"this_property": ["Our DFT code, r²SCAN single point with Bader charges (20 atoms, 6×6×6 k-mesh): 22 s on 4 vCPUs (AMD EPYC)."]}}